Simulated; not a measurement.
{"formula": "Na3SiO3(OH)·H2O", "space_group": "P2_1/c", "property": "large polarons", "method": {"name": "r²SCAN, by Fröhlich's model and Feynman's solution of it, from the band masses, the Born charges and the vibrations at Γ", "program": "dft", "known_error": "In our tests on six simple semiconductors and halides, the electrons' coupling lay within 20% of the value that follows from measurements in five (listed by Devreese, arXiv:cond-mat/0004497) and was half of it in CuCl (whose measured phonon we took from memory), and holes, edges of d or f bands and compounds of Pb, Bi or Po weren't tested."}, "notes": ["Masses are in electron masses, at the polar phonons' energy from each band edge, and α is the Fröhlich coupling. The model leaves out short-range forces, which can trap a carrier whatever its α.", "Here k is in the reciprocal vectors of the cell that is given.", "The remaining notes are on the crystal's structure and ground state.", "The gap in r²SCAN is typically 20 to 30% too narrow, by our tests."], "caution": "Some of these results are doubtful; see the notes after them.", "values": {"electron_frohlich_coupling": 2.69, "electron_polaron_binding_meV": 187, "electron_polaron_mass_m_e": 0.83, "hole_frohlich_coupling": null, "hole_polaron_binding_meV": null, "hole_polaron_mass_m_e": null, "mean_longitudinal_polar_phonon_meV": 67}, "structure": {"cell": {"a": 7.826, "b": 5.939, "c": 11.108, "beta": 105.38}, "sites": [["Na", "4e", 0.0204, 0.2437, 0.0607], ["Na", "4e", 0.2459, 0.0127, 0.8331], ["Na", "4e", 0.3999, 0.1923, 0.5671], ["H", "4e", 0.0136, 0.6165, 0.1726], ["H", "4e", 0.158, 0.026, 0.285], ["H", "4e", 0.4257, 0.0944, 0.3314], ["Si", "4e", 0.3095, 0.7092, 0.636], ["O", "4e", 0.0704, 0.1511, 0.2768], ["O", "4e", 0.1892, 0.5627, 0.1084], ["O", "4e", 0.2309, 0.5126, 0.537], ["O", "4e", 0.3355, 0.6384, 0.7817], ["O", "4e", 0.4873, 0.2275, 0.3819]], "relaxed_in": "r²SCAN", "starting_structure": "a measured one from the Crystallography Open Database"}, "ground_state": {"method": "r²SCAN", "program": "dft", "energy_above_hull_meV_per_atom": 1, "magnetic_order": "none"}, "notes_on_the_results": {"notes": ["ε∞ is 2.33 and ε₀ is 5.71, and 1/ε∞ − 1/ε₀, as a mean over directions, is 0.254. The longitudinal polar modes that screen most lie between 34 and 138 meV. One mean stands for them only roughly.", "Electrons, at Γ: the conductivity mass is 0.48, and α uses ⟨√m⟩² = 0.48. Summed over the polar modes, α is 2.69, and with a mean phonon of 67 meV the length √(ħ/2mω) is 10.9 Å. The polaron is bound by 187 meV, and its mass is 0.83.", "Holes, at the zone-boundary point k = (0.5, 0, 0): the conductivity mass is 13, and α uses ⟨√m⟩² = 15. Summed over the polar modes, α is 14.89, and with a mean phonon of 68 meV the length √(ħ/2mω) is 2.0 Å. The polaron is bound by 1790 meV, and its mass is 17000. With the band's anisotropy, the coupling is taken to add to the polaron's mass as α = 16.79 would in a round band. By direction and band, the masses run from about 8.5 to 29 or more, so one mass stands for them only roughly. The polaron's binding and mass are unsure, since so strongly coupled a carrier may well trap itself and hop, which a large polaron's model doesn't describe. None of these numbers for the holes counts as a value, since in r²SCAN another valley at Γ, or a flat stretch of the band, lies within 0.05 eV of their edge, and the model leaves that out."]}, "run_times": {"this_property": ["r²SCAN DFPT Γ-point phonons, permittivity and Born charges with their ground state (48 atoms, 24 k-points, further k-points of its own for the field's response): 2.5 min on 16 vCPUs (Intel Xeon).", "r²SCAN single point with band energies, 4 runs (48 atoms, 24 k-points): from 9 s (bands at 5 k-points) to 70 s (bands at 105 k-points) on 16 vCPUs (Intel Xeon), summing to 2.3 min.", "Together these used 77 vCPU-minutes."]}}